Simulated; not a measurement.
{"formula": "Ca2CrNb2O8", "space_group": "P-1", "property": "magnetic ground state among collinear orders", "method": {"name": "r²SCAN+U (U = 1 eV on Cr)", "program": "dft", "known_error": "On oxides and halides with a U in our tests, it told rightly whether a magnet has a net moment or is an antiferromagnet in 158 of 184, missed measured ordered moments by 0.3 μB on average, and gave an order to 10 of 11 that really have none. Its competing phases and elements may have used any of our builds. Put on one zero, their energies agreed within 0.13 meV per atom in nine of ten, but about one magnetic run in fifty ended in another state."}, "notes": ["The moments are spins alone, and a site's is that within a sphere whose radius is about 0.4 of its atom's shortest bond.", "A label such as O2 counts that element's sites, in the structure's order.", "In our tests on oxides, the gap in r²SCAN with a U missed measured ones by 0.5 eV on average, and was about as often too wide as too narrow."], "caution": "Some of these results are doubtful; see the notes after them.", "structure": {"cell": {"a": 5.374, "b": 6.507, "c": 9.759, "alpha": 105.47, "beta": 90.71, "gamma": 92.32}, "sites": [["Ca", "2i", 0.2471, 0.0404, 0.4158], ["Ca", "2i", 0.2539, 0.6166, 0.5833], ["Cr", "2i", 0.2623, 0.8464, 0.9928], ["Nb", "2i", 0.2428, 0.493, 0.2309], ["Nb", "2i", 0.2477, 0.2174, 0.7718], ["O", "2i", 0.0096, 0.3569, 0.6288], ["O", "2i", 0.0394, 0.2708, 0.1286], ["O", "2i", 0.0945, 0.735, 0.1479], ["O", "2i", 0.1605, 0.9583, 0.6317], ["O", "2i", 0.3336, 0.3553, 0.3721], ["O", "2i", 0.4088, 0.0708, 0.8898], ["O", "2i", 0.4286, 0.5086, 0.8564], ["O", "2i", 0.4938, 0.7606, 0.3717]], "relaxed_in": "r²SCAN+U (U = 1 eV on Cr)", "starting_structure": "a calculated one from the Materials Project"}, "values": {"magnetic_order": "antiferromagnetic", "kind_of_order_is_decided_in_this_method": true, "net_moment_μB_per_formula_unit": 0.0, "site_moments_μB": {"Cr": [3.03, -3.03], "O2": [0.03, -0.03]}, "list_of_orders": [{"order": "the ground state's order (spins opposed in all of the Cr–Cr pairs at 3.17 Å, all at 3.57 Å, all at 5.22 Å and none at 9.76 Å)", "energy_meV_per_magnetic_atom": -13.1}, {"order": "spins opposed in all of the Cr–Cr pairs at 3.17 Å, all at 3.57 Å, all at 5.22 Å and all at 9.76 Å", "energy_meV_per_magnetic_atom": -13.1}, {"order": "spins opposed in all of the Cr–Cr pairs at 3.17 Å, all at 3.57 Å, none at 5.22 Å and none at 9.76 Å", "energy_meV_per_magnetic_atom": -12.3}, {"order": "spins opposed in all of the Cr–Cr pairs at 3.17 Å, all at 3.57 Å, none at 5.22 Å and all at 9.76 Å", "energy_meV_per_magnetic_atom": -12.3}, {"order": "parallel spins", "energy_meV_per_magnetic_atom": 0}]}, "ground_state": {"method": "r²SCAN+U", "program": "dft", "energy_above_hull_meV_per_atom": 122}, "notes_on_the_results": {"notes": ["By their coarse meshes of k-points, the list's energies can be several meV off.", "The lowest calculated mixture of competing phases rests on the fitted energy of Cr, with which that metal's compounds are usually off by 0.1 eV for each of its atoms, and seldom by over 0.3. Alloys and other metal-rich compounds of Cr are left out in r²SCAN+U, and one of them might lower the mixture.", "Spins are opposed in all of the Cr–Cr pairs at 3.16 Å and in all at 3.50 Å. The spins form alternating (100) layers, 2.5 to 2.8 Å apart.", "This is the lowest state found from 16 collinear starts. The list's distances and energies, per Cr, are from rougher runs with fewer k-points, on the structure relaxed from parallel spins. With the two compared states relaxed and with the full k-points, this state lies 15.1 meV per Cr below parallel spins. The list leaves out further states, from −12.2 up.", "The electrons with a U may settle in several states, and this is the lowest that a search found in this cell."]}}